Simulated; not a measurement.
{"formula": "Ca2LaN", "space_group": "P4/nmm", "property": "Bader charges", "method": {"name": "r²SCAN+rVV10, with Bader's analysis of the density", "program": "our DFT code", "known_error": "In our tests on over 100 crystals, our DFT code's and VASP's mean charges of an element differed by 0.01 e in the median, and by about 0.3 e at most, in perchlorates, where our DFT code's match a calculation with all the electrons."}, "notes": ["A Bader charge is not an oxidation state: in a salt it's usually smaller, and in an alloy it also counts how the atoms share the space.", "Our own script averages the atoms' charges, and gives any maximum of the density on a bond between two like atoms of a non-metal or metalloid to those atoms.", "Electrons between the atoms, as in an electride, count as an atom's unless the density has a maximum there."], "caution": "Some of these results are doubtful; see the notes after them.", "structure": {"origin_choice": 2, "cell": {"a": 3.808, "c": 15.932}, "sites": [["Ca", "2c", 0.25, 0.25, 0.0904], ["Ca", "2c", 0.25, 0.25, 0.7317], ["La", "2c", 0.25, 0.25, 0.425], ["N", "2c", 0.25, 0.25, 0.5789]], "relaxed_in": "r²SCAN+rVV10", "starting_structure": "a calculated one from the Alexandria database"}, "values": {"mean_charges_e": {"Ca": null, "La": null, "N": -1.88}, "mean_basin_volumes_Å3": {"Ca": 31.3, "La": 23.6, "N": 17.9}, "electrons_outside_the_atoms_per_formula_unit": null}, "ground_state": {"method": "r²SCAN+rVV10", "program": "our DFT code", "energy_above_hull_meV_per_atom": 40, "magnetic_order": "ferromagnetic", "kind_of_order_is_decided_in_this_method": false}, "notes_on_the_results": {"notes": ["The density has maxima away from the nuclei, whose 0.67 electrons per formula unit belong to no atom.", "Some are so faint that a small change of the density could remove them. Ca has +0.52 e with them and about +0.24 without and La has +1.51 e with them and about +1.40 without, so these charges are not settled.", "The basins leave out 10% of the cell, where the density is under 0.001 electrons per bohr³ or belongs to no atom.", "The remaining notes are on the crystal's structure and ground state.", "The magnetic order is undecided, since a rougher run with opposed spins, which are slight within the atomic spheres, ended near or below parallel spins and wasn't followed up. DFT often gives a metal weak moments that the real one lacks, so this one's may not be real."]}, "run_times": {"this_property": ["Our DFT code, r²SCAN+rVV10 single point with Bader charges, 2 runs (8 atoms, 392 k-points, spin-polarised): 32 to 64 s each on 16 vCPUs (AMD EPYC)."]}}